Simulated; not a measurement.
{"series": "on amorphous SiO₂ with 4.1 OH per nm²: first SnL₄ binds at O–H and loses L as HL; and in this step the grafted group loses L as HL to another O–H", "what_changes": "the ligand L", "about": "These values are gathered from the members' own records, and the series may have further members that aren't given here. A pair of members is compared in the methods that have both. The methods disagree on it if two put it in opposite orders, each by more than any stated margin, and it's otherwise too close to tell if one is within that margin. Signs are counted likewise. A percentage is null where the mean size is within the margin. Agreement between methods doesn't show that they're right.", "quantities": [{"quantity": "the barrier from the lowest earlier minimum on the surface to the saddle, in eV", "methods_and_checks": ["Plane-wave PAW DFT on slabs in VASP 6.6.1, with no zero-point terms. A learned potential proposed the structures, r²SCAN+rVV10 converged them, and any other method is a single point on those. This sort of step missed our check against measurements. Against 4 measured apparent activation energies, of silanes with silica's OH and of water with Al–CH₃, with zero-point terms added, r²SCAN+rVV10 was off by 0.27 eV on average (31% of their mean size), and too low in 2. On the same structures the error was 0.26 eV (30%) in HSE06-D3(BJ), 0.28 eV (33%) in rev-vdW-DF2, 0.48 eV (56%) in RPBE. Of 5 differences over 0.3 eV between those cases, r²SCAN+rVV10 had the right sign in 3, and was off by 0.45 eV (55%) on average. One reference was measured in supercritical CO₂, and one is our slope through two measured rates. No barrier of a metal precursor, or on a nitride, was checked. As a rough test of energies, one molecule's ligand exchanges in r²SCAN+rVV10 released this share of a whole cycle's measured heat, which includes the film's condensation: 72% for Al₂O₃. These checks, and any counts of repeated searches, are from calculations in our DFT code, another code. On our DFT code's structures for 81 cases, VASP's barriers and energies differed from that code's by a mean 0.016 eV in r²SCAN+rVV10 (1.4% of their mean size), by 0.009 eV or less in HSE06-D3(BJ) and RPBE (under 1%), and by 0.031 eV in rev-vdW-DF2 (3%). In the 38 quickest of 64 cases that were repeated whole, r²SCAN+rVV10's values differed by a median 0.013 eV (1%). But three of those searches ended with another path or site, and had values up to fourfold, or 1.5 eV, apart. RPBE has no dispersion term, so can put a state that dispersion binds, as it does a large adsorbed molecule, far too high. The methods' agreement is therefore also counted without it. A value “on a cluster” is a hybrid's on the slab, corrected to the named method on a cluster that is cut from it, and so isn't independent of that hybrid's."], "members": [{"member": "I", "note": "Its first exchange was kept to paired silanols, and so may be at another site than that exchange's own record has. It lies at whichever site of one amorphous patch its own search chose, so a difference from another member can be that of their sites.", "r²SCAN+rVV10": 1.44, "CCSD(T) on a cluster": 1.67, "HSE06-D3(BJ)": 1.64, "rev-vdW-DF2": 1.46, "RPBE": 1.56, "ωB97M-V on a cluster": 1.67}, {"member": "Me", "note": "Its own record lists a doubt. Its step draws two distant sites together, and its energies may be far lower at a closer pair. Its first exchange was kept to paired silanols, and so may be at another site than that exchange's own record has. It lies at whichever site of one amorphous patch its own search chose, so a difference from another member can be that of their sites.", "r²SCAN+rVV10": 1.35, "CCSD(T) on a cluster": 1.62, "HSE06-D3(BJ)": 1.52, "rev-vdW-DF2": 1.39, "RPBE": 1.79, "ωB97M-V on a cluster": 1.58}, {"member": "OMe", "note": "Its first exchange was kept to paired silanols, and so may be at another site than that exchange's own record has. It lies at whichever site of one amorphous patch its own search chose, so a difference from another member can be that of their sites.", "r²SCAN+rVV10": 0.51, "CCSD(T) on a cluster": 0.67, "HSE06-D3(BJ)": 0.6, "rev-vdW-DF2": 0.51, "RPBE": 0.6, "ωB97M-V on a cluster": 0.67}], "agreement": {"margin": 0.03, "all methods but CCSD(T) on a cluster and RPBE and ωB97M-V on a cluster": {"on_each_member's_sign": {"agree": 3, "disagree": 0}, "on_each_pair's_order": {"agree": 3, "disagree": 0}}, "all methods": {"on_each_member's_sign": {"agree": 3, "disagree": 0}, "on_each_pair's_order": {"agree": 2, "disagree": 1}}, "HSE06-D3(BJ) against r²SCAN+rVV10": {"on_each_member's_sign": {"agree": 3, "disagree": 0}, "on_each_pair's_order": {"agree": 3, "disagree": 0}, "mean_difference": 0.153, "mean_absolute_difference_as_percent_of_the_mean_size": 13.9, "mean_absolute_difference_in_changes_between_members_as_percent_of_their_mean_size": 11.8}, "rev-vdW-DF2 against r²SCAN+rVV10": {"on_each_member's_sign": {"agree": 3, "disagree": 0}, "on_each_pair's_order": {"agree": 3, "disagree": 0}, "mean_difference": 0.02, "mean_absolute_difference_as_percent_of_the_mean_size": 1.8, "mean_absolute_difference_in_changes_between_members_as_percent_of_their_mean_size": 4.3}, "CCSD(T) on a cluster against r²SCAN+rVV10": {"on_each_member's_sign": {"agree": 3, "disagree": 0}, "on_each_pair's_order": {"agree": 3, "disagree": 0}, "mean_difference": 0.22, "mean_absolute_difference_as_percent_of_the_mean_size": 20.0, "mean_absolute_difference_in_changes_between_members_as_percent_of_their_mean_size": 11.8}, "RPBE against r²SCAN+rVV10": {"on_each_member's_sign": {"agree": 3, "disagree": 0}, "on_each_pair's_order": {"agree": 2, "disagree": 1}, "mean_difference": 0.217, "mean_absolute_difference_as_percent_of_the_mean_size": 19.7, "mean_absolute_difference_in_changes_between_members_as_percent_of_their_mean_size": 37.6}, "ωB97M-V on a cluster against r²SCAN+rVV10": {"on_each_member's_sign": {"agree": 3, "disagree": 0}, "on_each_pair's_order": {"agree": 3, "disagree": 0}, "mean_difference": 0.207, "mean_absolute_difference_as_percent_of_the_mean_size": 18.8, "mean_absolute_difference_in_changes_between_members_as_percent_of_their_mean_size": 7.5}}}, {"quantity": "the largest rise on the whole way from the reactants to the products, any desorption included, in eV", "methods_and_checks": ["Plane-wave PAW DFT on slabs in VASP 6.6.1, with no zero-point terms. A learned potential proposed the structures, r²SCAN+rVV10 converged them, and any other method is a single point on those. This sort of step missed our check against measurements. Against 4 measured apparent activation energies, of silanes with silica's OH and of water with Al–CH₃, with zero-point terms added, r²SCAN+rVV10 was off by 0.27 eV on average (31% of their mean size), and too low in 2. On the same structures the error was 0.26 eV (30%) in HSE06-D3(BJ), 0.28 eV (33%) in rev-vdW-DF2, 0.48 eV (56%) in RPBE. Of 5 differences over 0.3 eV between those cases, r²SCAN+rVV10 had the right sign in 3, and was off by 0.45 eV (55%) on average. One reference was measured in supercritical CO₂, and one is our slope through two measured rates. No barrier of a metal precursor, or on a nitride, was checked. As a rough test of energies, one molecule's ligand exchanges in r²SCAN+rVV10 released this share of a whole cycle's measured heat, which includes the film's condensation: 72% for Al₂O₃. These checks, and any counts of repeated searches, are from calculations in our DFT code, another code. On our DFT code's structures for 81 cases, VASP's barriers and energies differed from that code's by a mean 0.016 eV in r²SCAN+rVV10 (1.4% of their mean size), by 0.009 eV or less in HSE06-D3(BJ) and RPBE (under 1%), and by 0.031 eV in rev-vdW-DF2 (3%). In the 38 quickest of 64 cases that were repeated whole, r²SCAN+rVV10's values differed by a median 0.013 eV (1%). But three of those searches ended with another path or site, and had values up to fourfold, or 1.5 eV, apart. RPBE has no dispersion term, so can put a state that dispersion binds, as it does a large adsorbed molecule, far too high. The methods' agreement is therefore also counted without it. A value “on a cluster” is a hybrid's on the slab, corrected to the named method on a cluster that is cut from it, and so isn't independent of that hybrid's."], "members": [{"member": "I", "note": "Its first exchange was kept to paired silanols, and so may be at another site than that exchange's own record has. It lies at whichever site of one amorphous patch its own search chose, so a difference from another member can be that of their sites.", "r²SCAN+rVV10": 1.44, "CCSD(T) on a cluster": 1.67, "HSE06-D3(BJ)": 1.64, "rev-vdW-DF2": 1.46, "RPBE": 1.56, "ωB97M-V on a cluster": 1.67}, {"member": "Me", "note": "Its own record lists a doubt. Its step draws two distant sites together, and its energies may be far lower at a closer pair. Its first exchange was kept to paired silanols, and so may be at another site than that exchange's own record has. It lies at whichever site of one amorphous patch its own search chose, so a difference from another member can be that of their sites.", "r²SCAN+rVV10": 1.35, "CCSD(T) on a cluster": 1.62, "HSE06-D3(BJ)": 1.52, "rev-vdW-DF2": 1.39, "RPBE": 1.79, "ωB97M-V on a cluster": 1.58}, {"member": "OMe", "note": "Its first exchange was kept to paired silanols, and so may be at another site than that exchange's own record has. It lies at whichever site of one amorphous patch its own search chose, so a difference from another member can be that of their sites.", "r²SCAN+rVV10": 0.92, "CCSD(T) on a cluster": 0.79, "HSE06-D3(BJ)": 0.75, "rev-vdW-DF2": 0.77, "RPBE": 0.6, "ωB97M-V on a cluster": 0.82}], "agreement": {"margin": 0.03, "all methods but CCSD(T) on a cluster and RPBE and ωB97M-V on a cluster": {"on_each_member's_sign": {"agree": 3, "disagree": 0}, "on_each_pair's_order": {"agree": 3, "disagree": 0}}, "all methods": {"on_each_member's_sign": {"agree": 3, "disagree": 0}, "on_each_pair's_order": {"agree": 2, "disagree": 1}}, "HSE06-D3(BJ) against r²SCAN+rVV10": {"on_each_member's_sign": {"agree": 3, "disagree": 0}, "on_each_pair's_order": {"agree": 3, "disagree": 0}, "mean_difference": 0.0667, "mean_absolute_difference_as_percent_of_the_mean_size": 14.6, "mean_absolute_difference_in_changes_between_members_as_percent_of_their_mean_size": 71.2}, "rev-vdW-DF2 against r²SCAN+rVV10": {"on_each_member's_sign": {"agree": 3, "disagree": 0}, "on_each_pair's_order": {"agree": 3, "disagree": 0}, "mean_difference": -0.03, "mean_absolute_difference_as_percent_of_the_mean_size": 5.7, "mean_absolute_difference_in_changes_between_members_as_percent_of_their_mean_size": 36.5}, "CCSD(T) on a cluster against r²SCAN+rVV10": {"on_each_member's_sign": {"agree": 3, "disagree": 0}, "on_each_pair's_order": {"agree": 3, "disagree": 0}, "mean_difference": 0.123, "mean_absolute_difference_as_percent_of_the_mean_size": 17.0, "mean_absolute_difference_in_changes_between_members_as_percent_of_their_mean_size": 76.9}, "RPBE against r²SCAN+rVV10": {"on_each_member's_sign": {"agree": 3, "disagree": 0}, "on_each_pair's_order": {"agree": 2, "disagree": 1}, "mean_difference": 0.08, "mean_absolute_difference_as_percent_of_the_mean_size": 23.7, "mean_absolute_difference_in_changes_between_members_as_percent_of_their_mean_size": 146.2}, "ωB97M-V on a cluster against r²SCAN+rVV10": {"on_each_member's_sign": {"agree": 3, "disagree": 0}, "on_each_pair's_order": {"agree": 3, "disagree": 0}, "mean_difference": 0.12, "mean_absolute_difference_as_percent_of_the_mean_size": 15.1, "mean_absolute_difference_in_changes_between_members_as_percent_of_their_mean_size": 63.5}}}, {"quantity": "the reaction energy, in eV", "methods_and_checks": ["Plane-wave PAW DFT on slabs in VASP 6.6.1, with no zero-point terms. A learned potential proposed the structures, r²SCAN+rVV10 converged them, and any other method is a single point on those. This sort of step missed our check against measurements. Against 4 measured apparent activation energies, of silanes with silica's OH and of water with Al–CH₃, with zero-point terms added, r²SCAN+rVV10 was off by 0.27 eV on average (31% of their mean size), and too low in 2. On the same structures the error was 0.26 eV (30%) in HSE06-D3(BJ), 0.28 eV (33%) in rev-vdW-DF2, 0.48 eV (56%) in RPBE. Of 5 differences over 0.3 eV between those cases, r²SCAN+rVV10 had the right sign in 3, and was off by 0.45 eV (55%) on average. One reference was measured in supercritical CO₂, and one is our slope through two measured rates. No barrier of a metal precursor, or on a nitride, was checked. As a rough test of energies, one molecule's ligand exchanges in r²SCAN+rVV10 released this share of a whole cycle's measured heat, which includes the film's condensation: 72% for Al₂O₃. These checks, and any counts of repeated searches, are from calculations in our DFT code, another code. On our DFT code's structures for 81 cases, VASP's barriers and energies differed from that code's by a mean 0.016 eV in r²SCAN+rVV10 (1.4% of their mean size), by 0.009 eV or less in HSE06-D3(BJ) and RPBE (under 1%), and by 0.031 eV in rev-vdW-DF2 (3%). In the 38 quickest of 64 cases that were repeated whole, r²SCAN+rVV10's values differed by a median 0.013 eV (1%). But three of those searches ended with another path or site, and had values up to fourfold, or 1.5 eV, apart. RPBE has no dispersion term, so can put a state that dispersion binds, as it does a large adsorbed molecule, far too high. The methods' agreement is therefore also counted without it. A value “on a cluster” is a hybrid's on the slab, corrected to the named method on a cluster that is cut from it, and so isn't independent of that hybrid's."], "members": [{"member": "I", "note": "Its first exchange was kept to paired silanols, and so may be at another site than that exchange's own record has. It lies at whichever site of one amorphous patch its own search chose, so a difference from another member can be that of their sites.", "r²SCAN+rVV10": 1.42, "CCSD(T) on a cluster": 1.48, "HSE06-D3(BJ)": 1.65, "rev-vdW-DF2": 1.42, "RPBE": 1.11, "ωB97M-V on a cluster": 1.51}, {"member": "Me", "note": "Its own record lists a doubt. Its step draws two distant sites together, and its energies may be far lower at a closer pair. Its first exchange was kept to paired silanols, and so may be at another site than that exchange's own record has. It lies at whichever site of one amorphous patch its own search chose, so a difference from another member can be that of their sites.", "r²SCAN+rVV10": -0.4, "HSE06-D3(BJ)": -0.29, "rev-vdW-DF2": -0.33, "RPBE": -0.52}, {"member": "OMe", "note": "Its first exchange was kept to paired silanols, and so may be at another site than that exchange's own record has. It lies at whichever site of one amorphous patch its own search chose, so a difference from another member can be that of their sites.", "r²SCAN+rVV10": 0.67, "HSE06-D3(BJ)": 0.59, "rev-vdW-DF2": 0.57, "RPBE": 0.23}], "agreement": {"margin": 0.03, "all methods but CCSD(T) on a cluster and RPBE and ωB97M-V on a cluster": {"on_each_member's_sign": {"agree": 3, "disagree": 0}, "on_each_pair's_order": {"agree": 3, "disagree": 0}}, "all methods": {"on_each_member's_sign": {"agree": 3, "disagree": 0}, "on_each_pair's_order": {"agree": 3, "disagree": 0}}, "HSE06-D3(BJ) against r²SCAN+rVV10": {"on_each_member's_sign": {"agree": 3, "disagree": 0}, "on_each_pair's_order": {"agree": 3, "disagree": 0}, "mean_difference": 0.0867, "mean_absolute_difference_as_percent_of_the_mean_size": 16.9, "mean_absolute_difference_in_changes_between_members_as_percent_of_their_mean_size": 17.0}, "rev-vdW-DF2 against r²SCAN+rVV10": {"on_each_member's_sign": {"agree": 3, "disagree": 0}, "on_each_pair's_order": {"agree": 3, "disagree": 0}, "mean_difference": -0.01, "mean_absolute_difference_as_percent_of_the_mean_size": 6.8, "mean_absolute_difference_in_changes_between_members_as_percent_of_their_mean_size": 9.3}, "RPBE against r²SCAN+rVV10": {"on_each_member's_sign": {"agree": 3, "disagree": 0}, "on_each_pair's_order": {"agree": 3, "disagree": 0}, "mean_difference": -0.29, "mean_absolute_difference_as_percent_of_the_mean_size": 34.9, "mean_absolute_difference_in_changes_between_members_as_percent_of_their_mean_size": 17.6}}}]}